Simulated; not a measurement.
{"formula": "Ba4HoPt3O12", "space_group": "C2/m", "property": "relaxed structure and formation energy", "method": {"name": "r²SCAN", "program": "our DFT code", "known_error": "On compounds of trivalent lanthanides with 4f in the core in our tests, it missed measured volumes by 1.5% and five formation enthalpies by 0.1 eV per atom on average. Its competing phases and elements may have used any of our builds. Put on one zero, their energies agreed within 0.13 meV per atom in nine of ten, but about one magnetic run in fifty ended in another state."}, "notes": ["A learned potential took the relaxation's first steps, and DFT finished it. No distortion of lower symmetry was looked for, except any that an order of spins or orbitals brings, so the crystal may be unstable against one.", "The values with spin–orbit coupling rest on a further run, with no atom moved and the spins started along c. All the others leave it out. The coupling's change in the states at the Fermi level is from a coarse mesh of k-points, which in our tests left it up to 0.06 per eV per atom off.", "The hull is built from a list of measured and predicted phases of these elements, in the same method. Most of those were relaxed by a learned potential and then loosely by DFT, which in a few left the potential's cell as it was.", "The states at the Fermi level are averaged over about 0.1 eV.", "A label such as Ba1 counts that element's sites, in the structure's order.", "The formation energy is relative to bcc Ba, hcp Ho (taken without spin, though weak 5d moments would lower that metal by about 20 meV per atom in r²SCAN with 4f frozen), fcc Pt and O₂ molecules.", "Our list of phases has no other structure of this formula, so none was compared.", "Ho is calculated as trivalent, with its 4f electrons held in the core, so their moment and levels are left out. Its PAW file is pslibrary's, regenerated with an added f projector that was set by agreement with VASP.", "Holding 4f in the core leaves false steps in formation energy from one lanthanide to the next. In our tests against measurement, and relative to La₂O₃, the sesquioxides in plain r²SCAN are bound too weakly by 0.4 eV for each Pr, 0.25 for Nd and 0.1 for Sm, and too strongly by up to 0.1 for Tb to Er and 0.2 for Tm. Gd's and Lu's, with 4f in the valence, are 0.15 and 0.2 too weak on that scale. The steps are smaller in alloys. The energy above the hull mostly cancels these steps. A frozen 4f shell overstates the lanthanides' contraction.", "Without a U, r²SCAN can turn an insulating oxide or halide with moments into a metal.", "Its values with spin–orbit coupling are our DFT code's without it, plus the changes that VASP finds in r²SCAN, since our DFT code can't add it with our PAW files that hold 4f electrons in the core.", "r²SCAN can give a metal moments that are too large, or that the real one lacks, and can choose the wrong order."], "caution": "Some of these results are doubtful; see the notes after them.", "values": {"formation_energy_eV_per_atom": -2.128, "energy_above_hull_meV_per_atom": 7, "band_gap_eV": 0.0, "states_at_fermi_level_per_eV_per_atom": 0.4, "unenhanced_sommerfeld_coefficient_mJ_per_K2_per_mol_of_atoms": 0.95, "density_g_per_cm3": 8.23, "volume_Å3_per_atom": 15.04, "magnetic_order_without_4f_moments": "ferromagnetic", "kind_of_order_is_decided_in_this_method": false, "net_moment_without_4f_moments_μB_per_formula_unit": 0.95, "formation_energy_with_spin_orbit_eV_per_atom": -2.134, "band_gap_with_spin_orbit_eV": 0.0, "states_at_fermi_level_with_spin_orbit_per_eV_per_atom": 0.39, "dimensions_of_bonding": 3, "is_polar": false, "nearest_neighbours_Å": {"Pt–O": 1.97, "Ho–O": 2.19, "Ba–O": 2.74}, "neighbours": {"Ba1": "12 O (9 at 2.81 to 2.98 and 3 at 3.49 to 3.59 Å) and 3 Pt (1 at 3.45 and 2 at 3.54 Å) [distorted BaO₁₂ anticuboctahedron]", "Ba2": "12 O at 2.74 to 3.38 Å [distorted BaO₁₂ cuboctahedron]", "Ho": "6 O at 2.19 Å [HoO₆ octahedron]", "Pt1 and Pt2": "6 O at 1.97 to 2.05 Å [PtO₆ octahedron, angles 79 to 100°]", "O1": "1 Pt at 1.97 Å, 1 Ho at 2.19 Å and 3 Ba (1 at 2.74 and 2 at 2.96 Å)", "O2 and O4": "2 Pt at 2.03 to 2.05 Å (85° apart) and 4 Ba (3 at 2.81 to 2.98 and 1 at 3.38 to 3.49 Å)", "O3": "1 Pt at 1.98 Å, 1 Ho at 2.19 Å and 4 Ba at 2.79 to 3.26 Å"}, "shortest_distances_of_other_pairs_Å": {"Pt–Pt": 2.74, "Ba–Ho": 3.64, "Ba–Ba": 3.93}, "lowest_mixture_of_other_formulas": [{"formula": "BaPtO3", "space_group": "P6_3cm", "share_of_atoms": 0.5, "formation_energy_eV_per_atom": -1.738, "structure_is_by_analogy": true}, {"formula": "Ba2HoPtO6", "space_group": "Fm-3m", "share_of_atoms": 0.5, "formation_energy_eV_per_atom": -2.531, "structure_is_by_analogy": true}], "energy_above_that_mixture_meV_per_atom": 7}, "structure": {"cell": {"a": 10.154, "b": 5.842, "c": 11.033, "beta": 113.18}, "sites": [["Ba", "4i", 0.1306, 0, 0.3719], ["Ba", "4i", 0.2768, 0, 0.8655], ["Ho", "2a", 0, 0, 0], ["Pt", "2d", 0, 0.5, 0.5], ["Pt", "4i", 0.4306, 0, 0.2331], ["O", "4i", 0.2346, 0, 0.0963], ["O", "4i", 0.3772, 0, 0.607], ["O", "8j", 0.0117, 0.2577, 0.8609], ["O", "8j", 0.1131, 0.2771, 0.6452]], "relaxed_in": "r²SCAN", "before_relaxation": {"source": "a guess, made by putting other elements into another crystal's structure, and relaxing or resizing it with learned potentials", "space_group": "C2/m", "cell": {"a": 10.193, "b": 5.852, "c": 11.05, "beta": 113.48}, "sites": [["Ba", "4i", 0.1321, 0, 0.3704], ["Ba", "4i", 0.2762, 0, 0.8666], ["Ho", "2a", 0, 0, 0], ["Pt", "2d", 0, 0.5, 0.5], ["Pt", "4i", 0.4322, 0, 0.2321], ["O", "4i", 0.2351, 0, 0.0942], ["O", "4i", 0.3765, 0, 0.6051], ["O", "8j", 0.0076, 0.2581, 0.8605], ["O", "8j", 0.1119, 0.2786, 0.647]]}}, "notes_on_the_results": {"notes": ["Through its 12 O, Ba1 shares faces with 7 Ba, 1 Ho and 6 Pt, and corners with 9 Ba and 3 Pt. Through its 12 O, Ba2 shares faces with 7 Ba, 3 Ho and 4 Pt, and corners with 9 Ba and 3 Pt. Through its 6 O, Ho shares faces with 8 Ba, and corners with 6 Pt. Through its 6 O, Pt1 shares faces with 6 Ba and 2 Pt, and corners with 6 Ba. Through its 6 O, Pt2 shares faces with 7 Ba and 1 Pt, and corners with 3 Ba and 3 Ho.", "The relaxed crystal is itself among the listed phases, one built by analogy with a form of Ba₄NdIr₃O₁₂.", "The magnetic order is undecided, since a rougher run with opposed spins, which are slight within the atomic spheres, ended near or below parallel spins and wasn't followed up.", "Its Fermi level lies about 0.2 eV below a gap of about 2.3 eV, with 1 hole between them for every 20 atoms. A functional without exact exchange, or a high symmetry, can spread out a carrier that the real crystal traps."]}, "run_times": {"relaxation_and_ground_state": ["The learned potential PET-OMat, first guess at the structure, which DFT may not use (20 atoms): 9 s on 4 vCPUs (AMD EPYC).", "Our DFT code, r²SCAN single point, 2 runs (20 atoms): 35 s (64 k-points, light settings) and 42 s (32 k-points, spin-polarised) on 4 vCPUs (Intel Xeon).", "Our DFT code, r²SCAN single point, 10 runs: from 11 s (20 atoms, 64 k-points, spin-polarised, light settings) to 58 s (40 atoms, 30 k-points, spin-polarised, light settings) on 16 vCPUs, summing to 5.3 min.", "Our DFT code, r²SCAN relaxation (20 atoms, 147 k-points, spin-polarised, 6 steps): 43 s on 16 vCPUs (Intel Xeon).", "Our DFT code, r²SCAN single point with band energies, 3 runs (20 atoms, 324 k-points, spin-polarised): from 54 s (bands at 39 k-points) to 1.8 min (bands at 232 k-points) on 16 vCPUs (Intel Xeon), summing to 3.7 min."]}}